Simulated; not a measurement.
{"formula": "Cs3Sr2UTe6", "space_group": "C2/m", "property": "phonon spectrum", "method": {"name": "harmonic phonons by finite displacements in r²SCAN+rVV10", "program": "The DFT code for the forces and phonopy 4.13 for the interpolation, with our own scripts for the force constants and sums", "known_error": "In our tests of r²SCAN on magnetic insulators, mostly with a U, the highest optical frequency at Γ, without any longitudinal shift, was typically 1% from the measured one and at worst 35% (17 crystals), and the entropy, which lacks the spins' part, up to 22% too low (4)."}, "notes": ["The force constants are from frozen waves at 8 distinct wavevectors, on a superlattice that is at least 16 Å across.", "Its magnetic state has less symmetry than its space group, as has any distortion that comes with it, which can split modes, and where it makes two kinds of one named point, the softer is listed.", "The sums over the modes are given whether or not the crystal survives to each temperature, and leave out anharmonicity, thermal expansion and the spins' part.", "An instability between the calculated wavevectors could be missed, as could a weak one to a uniform strain.", "The Debye temperature is that of a Debye spectrum with the same mean frequency, and can lie far from the usual one, which rests on the sound waves.", "The dispersion's lines are in the reciprocal axes of the conventional cell, and run from Γ up to the wave that doubles the primitive cell. A point with * is interpolated, which is least sure for the lowest branches, and can make a real mode imaginary. The moments make some equivalent directions unlike. Each line is only one of those, and its indices don't say which. Without the LO–TO splitting, its longitudinal modes may be too low at ζ = 0, and any interpolated point is less sure.", "Wavevectors q are in the reciprocal axes of the conventional cell. After ≡ comes the shortest equivalent one.", "The vibrations are calculated without spin–orbit coupling, which can shift them with such heavy atoms.", "The remaining notes are on the crystal's structure and ground state.", "A partly filled 5f shell has several states in r²SCAN, and a calculation can end in one that is up to 0.1 eV per atom above the lowest, with another gap and another ranking of the magnetic orders.", "The ground state's moments on uranium are the spins alone, without the orbital moments that spin–orbit coupling brings. The real moments on uranium, and their order, may be quite different, or they may vanish.", "With moments on an open 5f shell, the gap in r²SCAN+rVV10 was typically one to two thirds of HSE06's in our tests, both without spin–orbit coupling, which may narrow them.", "r²SCAN+rVV10 can choose the wrong magnetic order, or give one to a crystal that really has none."], "caution": "Some of these results are doubtful; see the notes after them.", "values": {"has_imaginary_modes": false, "highest_frequency_cm-1": 158, "optical_frequencies_at_gamma_cm-1": [41, 43, 48, 49, 49, 53, 54, 57, 60, 62, 73, 76, 78, 78, 79, 81, 84, 86, 89, 90, 97, 100, 103, 113, 114, 120, 123, 127, 128, 130, 134, 137, 148], "frequencies_at_zone_boundary_cm-1": {"q = (1, 0, 0) ≡ (0, 1, 0)": [23, 30, 37, 38, 43, 44, 49, 49, 49, 53, 55, 57, 65, 66, 67, 73, 73, 81, 82, 84, 86, 93, 94, 96, 103, 104, 115, 117, 120, 123, 124, 126, 137, 143, 145, 150], "q = (0, 0, 1/2)": [27, 28, 37, 40, 43, 43, 44, 48, 51, 55, 57, 57, 64, 65, 75, 76, 77, 78, 82, 83, 85, 86, 92, 100, 103, 107, 113, 114, 120, 123, 128, 130, 130, 134, 137, 158], "q = (1/2, 1/2, 0)": [28, 31, 38, 39, 42, 47, 49, 52, 53, 54, 55, 59, 61, 62, 67, 67, 73, 78, 84, 84, 88, 91, 96, 99, 101, 105, 114, 119, 120, 122, 123, 124, 139, 143, 144, 148], "q = (1, 0, 1/2) ≡ (0, 1, 1/2)": [31, 32, 38, 40, 41, 42, 47, 47, 53, 54, 55, 58, 59, 65, 70, 70, 78, 78, 82, 86, 88, 90, 96, 97, 103, 105, 114, 118, 119, 123, 124, 128, 139, 140, 145, 146], "q = (1/2, 1/2, 1/2)": [32, 33, 35, 36, 40, 41, 42, 47, 49, 55, 57, 59, 63, 64, 72, 74, 77, 79, 82, 85, 87, 91, 95, 95, 103, 105, 115, 118, 120, 123, 123, 125, 141, 142, 143, 146]}, "dispersion_cm-1": {"(ζ, 0, 0)": {"ζ = 0": [0, 0, 0, 41, 43, 48, 49, 49, 53, 54, 57, 60, 62, 73, 76, 77, 78, 79, 81, 84, 85, 89, 90, 97, 100, 103, 113, 114, 120, 123, 127, 128, 130, 134, 137, 148], "ζ = 1/2*": [32, 36, 38, 38, 41, 43, 45, 48, 53, 54, 55, 57, 59, 65, 68, 69, 75, 80, 81, 85, 85, 93, 97, 97, 102, 106, 115, 117, 119, 122, 123, 125, 136, 144, 147, 148], "ζ = 1": [23, 30, 37, 38, 43, 44, 49, 49, 49, 53, 55, 57, 65, 66, 67, 73, 73, 81, 82, 84, 86, 93, 94, 96, 103, 104, 115, 117, 120, 123, 124, 126, 137, 143, 145, 150]}, "(0, ζ, 0)": {"ζ = 0": [0, 0, 0, 41, 43, 48, 49, 49, 53, 54, 57, 60, 62, 73, 76, 77, 78, 79, 81, 84, 85, 89, 90, 97, 100, 103, 113, 114, 120, 123, 127, 128, 130, 134, 137, 148], "ζ = 1/2*": [13, 24, 32, 36, 43, 44, 45, 47, 51, 55, 55, 62, 64, 66, 71, 77, 79, 82, 83, 84, 84, 90, 91, 96, 102, 102, 114, 116, 121, 123, 125, 128, 133, 138, 144, 145], "ζ = 1": [23, 30, 37, 38, 43, 44, 49, 49, 49, 53, 55, 57, 65, 66, 67, 73, 73, 81, 82, 84, 86, 93, 94, 96, 103, 104, 115, 117, 120, 123, 124, 126, 137, 143, 145, 150]}, "(0, 0, ζ)": {"ζ = 0": [0, 0, 0, 41, 43, 48, 49, 49, 53, 54, 57, 60, 62, 73, 76, 77, 78, 79, 81, 84, 85, 89, 90, 97, 100, 103, 113, 114, 120, 123, 127, 128, 130, 134, 137, 148], "ζ = 1/4*": [17, 17, 30, 40, 44, 46, 48, 48, 48, 54, 58, 59, 62, 72, 76, 77, 77, 79, 80, 82, 87, 87, 90, 100, 103, 103, 113, 114, 120, 123, 127, 128, 130, 134, 137, 154], "ζ = 1/2": [27, 28, 37, 40, 43, 43, 44, 48, 51, 55, 57, 57, 64, 65, 75, 76, 77, 78, 82, 83, 85, 86, 92, 100, 103, 107, 113, 114, 120, 123, 128, 130, 130, 134, 137, 158]}}, "density_of_states": {"bin_width_cm-1": 10, "percent_of_modes": [0, 1, 3, 8, 11, 10, 8, 8, 11, 7, 6, 7, 11, 3, 7, 0]}, "mean_frequency_cm-1": 83, "mean_frequency_by_element_cm-1": {"Cs": 56, "Sr": 106, "U": 99, "Te": 87}, "debye_temperature_of_the_mean_frequency_K": 159, "widest_gap_cm-1": 6, "branch_groups": [{"branches": 26, "range_cm-1": [0, 107], "kinetic_energy_percent": {"Te": 53, "Cs": 34}}, {"branches": 10, "range_cm-1": [113, 158], "kinetic_energy_percent": {"Sr": 42, "Te": 42, "U": 16}}], "zero_point_energy_meV_per_atom": 15.4, "vibrational_free_energy_meV_per_atom": {"50 K": 13, "100 K": 4, "200 K": -31, "298 K": -78, "600 K": -266, "1000 K": -576}, "vibrational_entropy_J_per_K_mol_atoms": {"50 K": 11.4, "100 K": 24.7, "200 K": 40.8, "298 K": 50.5, "600 K": 67.8, "1000 K": 80.6}, "isochoric_heat_capacity_J_per_K_mol_atoms": {"50 K": 15.8, "100 K": 21.9, "200 K": 24.1, "298 K": 24.6, "600 K": 24.8, "1000 K": 24.9}, "isochoric_specific_heat_at_298_K_J_per_g_K": 0.187, "mean_on_site_force_constant_N_per_m": {"Cs": 27, "Sr": 63, "U": 167, "Te": 64}, "rms_displacement_along_one_axis_at_298_K_Å": {"Cs": 0.16, "Sr": 0.125, "U": 0.102, "Te": 0.124}, "rms_displacement_along_one_axis_at_0_K_Å": {"Cs": 0.051, "Sr": 0.047, "U": 0.032, "Te": 0.043}, "rms_displacement_by_axis_at_298_K_Å": {"Cs": {"a": 0.172, "b": 0.165, "c": 0.146}, "Sr": {"a": 0.118, "b": 0.117, "c": 0.136}, "U": {"a": 0.1, "b": 0.098, "c": 0.107}, "Te": {"a": 0.124, "b": 0.123, "c": 0.124}}}, "structure": {"cell": {"a": 8.166, "b": 14.097, "c": 9.206, "beta": 107.03}, "sites": [["Cs", "2a", 0, 0, 0], ["Cs", "4g", 0, 0.3224, 0], ["Sr", "4h", 0, 0.1651, 0.5], ["U", "2d", 0, 0.5, 0.5], ["Te", "4i", 0.2643, 0, 0.7006], ["Te", "8j", 0.2169, 0.3475, 0.6948]], "relaxed_in": "r²SCAN+rVV10", "starting_structure": "a calculated one from the Alexandria database"}, "ground_state": {"method": "r²SCAN+rVV10", "program": "dft", "energy_above_hull_meV_per_atom": 6, "magnetic_order": "antiferromagnetic"}, "notes_on_the_results": {"notes": ["No Born charges could be had, so the LO–TO splitting is left out near Γ, and the top of each band of modes may be too low. So may the highest frequency, and any gap between the bands may be too wide or not be real.", "The zone's boundary is listed only where a wave doubles the cell. The softest mode there has 42% of its kinetic energy on Cs, 38% on Te and 15% on U. Cs moves furthest.", "The forces are those of its calculated antiferromagnetic order at 0 K."]}, "run_times": {"this_property": ["r²SCAN+rVV10 single point, 178 runs (spin-polarised): from 7.2 min (24 atoms, 32 k-points) to 77 min (48 atoms, 16 k-points) on 16 vCPUs, summing to 99 h.", "PBEsol+U single point, 4 runs (24 atoms, spin-polarised): from 75 s (12 k-points) to 4.9 min (64 k-points) on 16 vCPUs (Intel Xeon), summing to 13 min.", "PBEsol+U single point, 2 runs (24 atoms, 8 k-points, spin-polarised, light settings): 2.5 to 2.9 min each on 4 vCPUs (Intel Xeon).", "PBEsol+U search for the lowest filling of the orbitals, 2 runs (24 atoms, 4 k-points, spin-polarised, light settings): 47 to 84 s each on 4 vCPUs (Intel Xeon).", "PBEsol+U relaxation, with its SCF unconverged (24 atoms, 24 k-points, spin-polarised): 3.9 min on 16 vCPUs (Intel Xeon).", "PBEsol+U relaxation, 2 runs (24 atoms, spin-polarised): 7.7 min (48 k-points, 2 steps) and 26 min (24 k-points, 7 steps) on 16 vCPUs (Intel Xeon).", "PBEsol+U single point with band energies, 4 runs (24 atoms, 48 k-points, spin-polarised): from 1.7 min (bands at 15 k-points) to 5.0 min (bands at 109 k-points) on 16 vCPUs (Intel Xeon), summing to 13 min.", "phonopy, phonon spectrum and thermal properties from given force constants (12 atoms): 2 s on 4 vCPUs (AMD EPYC).", "phonopy, phonon density of states from given force constants (12 atoms): 2 s on 4 vCPUs (AMD EPYC).", "phonopy, phonon dispersion from given force constants (12 atoms): 1 s on 4 vCPUs (AMD EPYC).", "Together these used 1602 vCPU-hours."]}}